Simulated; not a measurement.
{"formula": "Zr3PdAu2Al3", "space_group": "P-62m", "property": "Bader charges", "method": {"name": "r²SCAN, with Bader's analysis of the density", "program": "our DFT code", "known_error": "In our tests on over 100 crystals, our DFT code's and VASP's mean charges of an element differed by 0.01 e in the median, and by about 0.3 e at most, in perchlorates, where our DFT code's match a calculation with all the electrons."}, "notes": ["A Bader charge is not an oxidation state: in a salt it's usually smaller, and in an alloy it also counts how the atoms share the space.", "Our own script averages the atoms' charges, and gives any maximum of the density on a bond between two like atoms of a non-metal or metalloid to those atoms.", "Electrons between the atoms, as in an electride, count as an atom's unless the density has a maximum there.", "The values leave out spin–orbit coupling."], "values": {"mean_charges_e": {"Zr": 1.67, "Pd": -3.13, "Au": -2.93, "Al": 1.33}, "mean_basin_volumes_Å3": {"Zr": 14.6, "Pd": 29.7, "Au": 30.5, "Al": 9.9}}, "structure": {"cell": {"a": 6.773, "c": 4.128}, "sites": [["Zr", "3f", 0.4145, 0, 0], ["Pd", "1a", 0, 0, 0], ["Au", "2d", "1/3", "2/3", 0.5], ["Al", "3g", 0.7572, 0, 0.5]], "relaxed_in": "r²SCAN", "starting_structure": "a calculated one from the Alexandria database"}, "ground_state": {"method": "r²SCAN", "program": "our DFT code", "energy_above_hull_meV_per_atom": 0, "magnetic_order": "none"}, "run_times": {"this_property": ["Our DFT code, r²SCAN single point with Bader charges (9 atoms, 768 k-points): 36 s on 4 vCPUs (AMD EPYC)."]}}